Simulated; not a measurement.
{"series": "HfO2 with 2 Ce on cation sites, in a cell of 32 formula units, as a (001) film", "what_changes": "the strain", "about": "These values are gathered from the members' own records, and the series may have further members that aren't given here. A pair of members is compared in the methods that have both. The methods disagree on it if two put it in opposite orders, each by more than any stated margin, and it's otherwise too close to tell if one is within that margin. Signs are counted likewise. A percentage is null where the mean size is within the margin. Agreement between methods doesn't show that they're right.", "quantities": [{"quantity": "the monoclinic (P2₁/c) phase's energy over that of the polar phase in the film's named orientation, in meV per formula unit", "methods_and_checks": ["DFT, from structures that the learned potential PET-MAD proposed. Each semilocal functional has its own relaxations, and any other method is a single point on those of r²SCAN+rVV10. A film is a bulk cell, strained from its own composition's stress-free polar phase. This phase takes its lowest orientation on that plane in r²SCAN+rVV10, while the polar one that it's set against isn't turned. The other methods mostly keep that orientation, which needn't be their lowest. The nearest checks against measurements follow, for r²SCAN+rVV10. The tetragonal phase's energy over the monoclinic's at 0 K, against the heats of that change in hot HfO2 and ZrO2: 28% too high on 2 values (mark 30%); the change is 98% off. This missed our marks. Whether the dopants with which one lab found a high remanent polarisation (Y, La, Sr, Ba, Nd, Sm and Er) favour polar over monoclinic HfO2, at 6.25%, more than those with a low one (Al, Ga, In, Mg, Co and Ni): 42 of 42 pairs go the right way. This met our marks. The order within either group wasn't tested. Which way HfO2's phases move with more Y, Sr, Ba, Mg or Ce, against experiment: 5 of 6 go the right way. This met our marks. The wrong one is Mg's."], "members": [{"member": "-3%", "r²SCAN+rVV10": -18.3, "r²SCAN": -36.2, "PBEsol": -34.0, "LDA": -20.3, "HSE06": -42.7}, {"member": "-2%", "r²SCAN+rVV10": -17.7, "r²SCAN": -34.5, "PBEsol": -33.7, "LDA": -20.6, "HSE06": -41.1}, {"member": "-1%", "r²SCAN+rVV10": -19.2, "r²SCAN": -35.0, "PBEsol": -35.5, "LDA": -23.2, "HSE06": -41.8}, {"member": "0%", "r²SCAN+rVV10": -22.3, "r²SCAN": -37.1, "PBEsol": -38.9, "LDA": -27.6, "HSE06": -43.9}, {"member": "1%", "r²SCAN+rVV10": -26.5, "r²SCAN": -39.9, "PBEsol": -43.4, "LDA": -33.3, "HSE06": -47.2}, {"member": "2%", "r²SCAN+rVV10": -60.7, "r²SCAN": -78.8, "PBEsol": -77.6, "LDA": -66.4, "HSE06": -83.2}, {"member": "3%", "r²SCAN+rVV10": -95.1, "r²SCAN": -109.4, "PBEsol": -110.6, "LDA": -102.9, "HSE06": -114.1}], "agreement": {"margin": 2.0, "all methods": {"on_each_member's_sign": {"agree": 7, "disagree": 0}, "on_each_pair's_order": {"agree": 17, "disagree": 0, "too_close_to_tell": 4}}, "r²SCAN against r²SCAN+rVV10": {"on_each_member's_sign": {"agree": 7, "disagree": 0}, "on_each_pair's_order": {"agree": 17, "disagree": 0, "too_close_to_tell": 4}, "mean_difference": -15.9, "mean_absolute_difference_as_percent_of_the_mean_size": 42.8, "mean_absolute_difference_in_changes_between_members_as_percent_of_their_mean_size": 7.2}, "PBEsol against r²SCAN+rVV10": {"on_each_member's_sign": {"agree": 7, "disagree": 0}, "on_each_pair's_order": {"agree": 18, "disagree": 0, "too_close_to_tell": 3}, "mean_difference": -16.3, "mean_absolute_difference_as_percent_of_the_mean_size": 43.8, "mean_absolute_difference_in_changes_between_members_as_percent_of_their_mean_size": 2.2}, "LDA against r²SCAN+rVV10": {"on_each_member's_sign": {"agree": 7, "disagree": 0}, "on_each_pair's_order": {"agree": 18, "disagree": 0, "too_close_to_tell": 3}, "mean_difference": -4.93, "mean_absolute_difference_as_percent_of_the_mean_size": 13.3, "mean_absolute_difference_in_changes_between_members_as_percent_of_their_mean_size": 8.3}, "HSE06 against r²SCAN+rVV10": {"on_each_member's_sign": {"agree": 7, "disagree": 0}, "on_each_pair's_order": {"agree": 17, "disagree": 0, "too_close_to_tell": 4}, "mean_difference": -22.0, "mean_absolute_difference_as_percent_of_the_mean_size": 59.4, "mean_absolute_difference_in_changes_between_members_as_percent_of_their_mean_size": 7.0}}}, {"quantity": "the tetragonal (P4₂/nmc) phase's energy over that of the polar phase in the film's named orientation, in meV per formula unit", "methods_and_checks": ["DFT, from structures that the learned potential PET-MAD proposed. Each semilocal functional has its own relaxations, and any other method is a single point on those of r²SCAN+rVV10. A film is a bulk cell, strained from its own composition's stress-free polar phase. This phase takes its lowest orientation on that plane in r²SCAN+rVV10, while the polar one that it's set against isn't turned. The other methods mostly keep that orientation, which needn't be their lowest. The nearest checks against measurements follow, for r²SCAN+rVV10. The tetragonal phase's energy over the monoclinic's at 0 K, against the heats of that change in hot HfO2 and ZrO2: 28% too high on 2 values (mark 30%); the change is 98% off. This missed our marks. Whether the dopants with which one lab found a high remanent polarisation (Y, La, Sr, Ba, Nd, Sm and Er) favour polar over monoclinic HfO2, at 6.25%, more than those with a low one (Al, Ga, In, Mg, Co and Ni): 42 of 42 pairs go the right way. This met our marks. The order within either group wasn't tested. Which way HfO2's phases move with more Y, Sr, Ba, Mg or Ce, against experiment: 5 of 6 go the right way. This met our marks. The wrong one is Mg's."], "members": [{"member": "-3%", "r²SCAN+rVV10": 32.1, "r²SCAN": 34.5, "PBEsol": 25.7, "LDA": 15.3, "HSE06": 20.1}, {"member": "-2%", "r²SCAN+rVV10": 57.8, "r²SCAN": 61.1, "PBEsol": 50.2, "LDA": 39.3, "HSE06": 47.3}, {"member": "-1%", "r²SCAN+rVV10": 67.4, "r²SCAN": 70.3, "PBEsol": 59.8, "LDA": 50.6, "HSE06": 62.2}, {"member": "0%", "note": "Its own record lists a doubt. Of the Hf and Zr that could have eight bonds in the tetragonal cell, fewer keep them in r²SCAN (27%) than in r²SCAN+rVV10 (100%). So that cell has distorted there, and part of the difference between the functionals is one of structure.", "r²SCAN+rVV10": 71.8, "PBEsol": 65.4, "LDA": 59.9, "HSE06": 68.0}, {"member": "1%", "note": "No value, as the tetragonal phase relaxed to a structure nearer to the monoclinic phase."}, {"member": "2%", "note": "Its own record lists a doubt. The cell that is listed as tetragonal is so only on average. It has distorted with the cell's own period, and only 0% of the Hf and Zr that could have eight bonds keep them. An undistorted tetragonal phase would lie higher. In r²SCAN, the tetragonal phase distorted past our own limits for counting it as that phase. In PBEsol, the tetragonal phase distorted past our own limits for counting it as that phase. In LDA, the tetragonal phase distorted past our own limits for counting it as that phase.", "r²SCAN+rVV10": 0.0, "HSE06": -21.4}, {"member": "3%", "note": "No value, as the tetragonal phase distorted past our own limits for counting it as that phase."}]}, {"quantity": "the best-oriented polar phase's energy over that of the polar phase in the film's named orientation, in meV per formula unit", "methods_and_checks": ["DFT, from structures that the learned potential PET-MAD proposed. Each semilocal functional has its own relaxations, and any other method is a single point on those of r²SCAN+rVV10. A film is a bulk cell, strained from its own composition's stress-free polar phase. This phase takes its lowest orientation on that plane in r²SCAN+rVV10, while the polar one that it's set against isn't turned. The other methods mostly keep that orientation, which needn't be their lowest. The nearest checks against measurements follow, for r²SCAN+rVV10. The tetragonal phase's energy over the monoclinic's at 0 K, against the heats of that change in hot HfO2 and ZrO2: 28% too high on 2 values (mark 30%); the change is 98% off. This missed our marks. Whether the dopants with which one lab found a high remanent polarisation (Y, La, Sr, Ba, Nd, Sm and Er) favour polar over monoclinic HfO2, at 6.25%, more than those with a low one (Al, Ga, In, Mg, Co and Ni): 42 of 42 pairs go the right way. This met our marks. The order within either group wasn't tested. Which way HfO2's phases move with more Y, Sr, Ba, Mg or Ce, against experiment: 5 of 6 go the right way. This met our marks. The wrong one is Mg's."], "members": [{"member": "-3%", "r²SCAN+rVV10": -64.7, "r²SCAN": -62.3, "PBEsol": -61.4, "LDA": -64.1, "HSE06": -72.9}, {"member": "-2%", "r²SCAN+rVV10": -24.4, "r²SCAN": -23.1, "PBEsol": -23.4, "LDA": -24.7, "HSE06": -33.1}, {"member": "-1%", "r²SCAN+rVV10": 0.0, "r²SCAN": 0.0, "PBEsol": 0.0, "LDA": 0.0, "HSE06": 0.0}, {"member": "0%", "r²SCAN+rVV10": 0.0, "r²SCAN": 0.0, "PBEsol": 0.0, "LDA": 0.0, "HSE06": 0.0}, {"member": "1%", "r²SCAN+rVV10": -4.9, "r²SCAN": -5.0, "PBEsol": -4.5, "LDA": -4.3, "HSE06": -3.0}, {"member": "2%", "r²SCAN+rVV10": -13.0, "r²SCAN": -13.2, "PBEsol": -11.8, "LDA": -11.4, "HSE06": -10.7}, {"member": "3%", "r²SCAN+rVV10": -23.0, "r²SCAN": -23.5, "PBEsol": -20.8, "LDA": -20.4, "HSE06": -20.7}], "agreement": {"margin": 2.0, "all methods": {"on_each_member's_sign": {"agree": 5, "disagree": 0, "too_close_to_tell": 2}, "on_each_pair's_order": {"agree": 19, "disagree": 0, "too_close_to_tell": 2}}, "r²SCAN against r²SCAN+rVV10": {"on_each_member's_sign": {"agree": 5, "disagree": 0, "too_close_to_tell": 2}, "on_each_pair's_order": {"agree": 19, "disagree": 0, "too_close_to_tell": 2}, "mean_difference": 0.414, "mean_absolute_difference_as_percent_of_the_mean_size": 3.5, "mean_absolute_difference_in_changes_between_members_as_percent_of_their_mean_size": 4.5}, "PBEsol against r²SCAN+rVV10": {"on_each_member's_sign": {"agree": 5, "disagree": 0, "too_close_to_tell": 2}, "on_each_pair's_order": {"agree": 19, "disagree": 0, "too_close_to_tell": 2}, "mean_difference": 1.16, "mean_absolute_difference_as_percent_of_the_mean_size": 6.2, "mean_absolute_difference_in_changes_between_members_as_percent_of_their_mean_size": 5.8}, "LDA against r²SCAN+rVV10": {"on_each_member's_sign": {"agree": 5, "disagree": 0, "too_close_to_tell": 2}, "on_each_pair's_order": {"agree": 19, "disagree": 0, "too_close_to_tell": 2}, "mean_difference": 0.729, "mean_absolute_difference_as_percent_of_the_mean_size": 4.4, "mean_absolute_difference_in_changes_between_members_as_percent_of_their_mean_size": 4.8}, "HSE06 against r²SCAN+rVV10": {"on_each_member's_sign": {"agree": 5, "disagree": 0, "too_close_to_tell": 2}, "on_each_pair's_order": {"agree": 19, "disagree": 0, "too_close_to_tell": 2}, "mean_difference": -1.49, "mean_absolute_difference_as_percent_of_the_mean_size": 18.0, "mean_absolute_difference_in_changes_between_members_as_percent_of_their_mean_size": 21.4}}}, {"quantity": "the polar phase's gap, in eV", "methods_and_checks": ["DFT, from structures that the learned potential PET-MAD proposed. Each semilocal functional has its own relaxations, and any other method is a single point on those of r²SCAN+rVV10. A film is a bulk cell, strained from its own composition's stress-free polar phase. The gap counts a defect's level. The nearest checks against measurements follow. The HSE06 gap, against a film of Hf0.5Zr0.5O2: 6% too high on 1 value (mark 10%). This met our marks."], "members": [{"member": "-3%", "r²SCAN+rVV10": 2.51, "r²SCAN": 2.47, "PBEsol": 2.2, "LDA": 2.24, "HSE06": 4.18}, {"member": "-2%", "r²SCAN+rVV10": 2.48, "r²SCAN": 2.44, "PBEsol": 2.18, "LDA": 2.23, "HSE06": 4.15}, {"member": "-1%", "r²SCAN+rVV10": 2.44, "r²SCAN": 2.39, "PBEsol": 2.14, "LDA": 2.2, "HSE06": 4.09}, {"member": "0%", "r²SCAN+rVV10": 2.38, "r²SCAN": 2.34, "PBEsol": 2.09, "LDA": 2.16, "HSE06": 4.01}, {"member": "1%", "r²SCAN+rVV10": 2.33, "r²SCAN": 2.29, "PBEsol": 2.04, "LDA": 2.11, "HSE06": 3.94}, {"member": "2%", "r²SCAN+rVV10": 2.27, "r²SCAN": 2.24, "PBEsol": 2.0, "LDA": 2.05, "HSE06": 3.87}, {"member": "3%", "r²SCAN+rVV10": 2.23, "r²SCAN": 2.21, "PBEsol": 1.96, "LDA": 2.01, "HSE06": 3.81}], "agreement": {"margin": 0.03, "all methods": {"on_each_member's_sign": {"agree": 7, "disagree": 0}, "on_each_pair's_order": {"agree": 18, "disagree": 0, "too_close_to_tell": 3}}, "r²SCAN against r²SCAN+rVV10": {"on_each_member's_sign": {"agree": 7, "disagree": 0}, "on_each_pair's_order": {"agree": 19, "disagree": 0, "too_close_to_tell": 2}, "mean_difference": -0.0371, "mean_absolute_difference_as_percent_of_the_mean_size": 1.6, "mean_absolute_difference_in_changes_between_members_as_percent_of_their_mean_size": 8.0}, "PBEsol against r²SCAN+rVV10": {"on_each_member's_sign": {"agree": 7, "disagree": 0}, "on_each_pair's_order": {"agree": 20, "disagree": 0, "too_close_to_tell": 1}, "mean_difference": -0.29, "mean_absolute_difference_as_percent_of_the_mean_size": 12.2, "mean_absolute_difference_in_changes_between_members_as_percent_of_their_mean_size": 13.9}, "LDA against r²SCAN+rVV10": {"on_each_member's_sign": {"agree": 7, "disagree": 0}, "on_each_pair's_order": {"agree": 19, "disagree": 0, "too_close_to_tell": 2}, "mean_difference": -0.234, "mean_absolute_difference_as_percent_of_the_mean_size": 9.9, "mean_absolute_difference_in_changes_between_members_as_percent_of_their_mean_size": 16.8}, "HSE06 against r²SCAN+rVV10": {"on_each_member's_sign": {"agree": 7, "disagree": 0}, "on_each_pair's_order": {"agree": 20, "disagree": 0, "too_close_to_tell": 1}, "mean_difference": 1.63, "mean_absolute_difference_as_percent_of_the_mean_size": 68.6, "mean_absolute_difference_in_changes_between_members_as_percent_of_their_mean_size": 32.8}}}, {"quantity": "the barrier to uniform reversal by the tetragonal structure, in meV per formula unit", "methods_and_checks": ["DFT, from structures that the learned potential PET-MAD proposed. Each semilocal functional has its own relaxations, and any other method is a single point on those of r²SCAN+rVV10. A film is a bulk cell, strained from its own composition's stress-free polar phase. A barrier is its top over the starting state, so it leaves out the larger climb from any lower structure on the way. Barriers have no measured values. The nearest checks against measurements follow, for r²SCAN+rVV10. The steepest slope of a uniform reversal's energy against its polarisation, on the route where it's least, against the coercive fields along c of (111) HfO2 films with Ce, Y or Zr: 7.7 times as large on 5 values (mark 50%). This missed our marks. Films switch by nuclei and moving walls."], "members": [{"member": "-3%", "r²SCAN+rVV10": 76.4, "r²SCAN": 76.8, "PBEsol": 66.4, "LDA": 61.2, "HSE06": 66.7}, {"member": "-2%", "r²SCAN+rVV10": 75.3, "r²SCAN": 75.8, "PBEsol": 66.5, "LDA": 62.0, "HSE06": 67.1}, {"member": "-1%", "r²SCAN+rVV10": 74.4, "r²SCAN": 74.3, "PBEsol": 66.8, "LDA": 63.6, "HSE06": 67.9}, {"member": "0%", "note": "Its own record lists a doubt. In r²SCAN the band by the tetragonal structure settled on another way than in r²SCAN+rVV10, so its top (71.5 meV per formula unit) isn't counted as this route's barrier.", "r²SCAN+rVV10": 75.0, "PBEsol": 68.5, "LDA": 66.7, "HSE06": 69.9}, {"member": "1%", "note": "Its own record lists a doubt. In r²SCAN the band by the tetragonal structure falls into another phase, and has its top between two forms of that, so its top (67.1 meV per formula unit) isn't counted as this route's barrier. In PBEsol the band by the tetragonal structure settled on another way than in r²SCAN+rVV10, so its top (70.2 meV per formula unit) isn't counted as this route's barrier. In LDA the band by the tetragonal structure settled on another way than in r²SCAN+rVV10, so its top (74.5 meV per formula unit) isn't counted as this route's barrier.", "r²SCAN+rVV10": 76.3, "HSE06": 69.2}, {"member": "2%", "note": "No value, for a reason that its own record gives."}, {"member": "3%", "note": "No value, for a reason that its own record gives."}], "agreement": {"margin": 2.0, "all methods": {"on_each_member's_sign": {"agree": 5, "disagree": 0}, "on_each_pair's_order": {"agree": 0, "disagree": 1, "too_close_to_tell": 9}}, "HSE06 against r²SCAN+rVV10": {"on_each_member's_sign": {"agree": 5, "disagree": 0}, "on_each_pair's_order": {"agree": 0, "disagree": 0, "too_close_to_tell": 10}, "mean_difference": -7.32, "mean_absolute_difference_as_percent_of_the_mean_size": 9.7, "mean_absolute_difference_in_changes_between_members_as_percent_of_their_mean_size": null}, "PBEsol against r²SCAN+rVV10": {"on_each_member's_sign": {"agree": 4, "disagree": 0}, "on_each_pair's_order": {"agree": 0, "disagree": 0, "too_close_to_tell": 6}, "mean_difference": -8.23, "mean_absolute_difference_as_percent_of_the_mean_size": 10.9, "mean_absolute_difference_in_changes_between_members_as_percent_of_their_mean_size": null}, "LDA against r²SCAN+rVV10": {"on_each_member's_sign": {"agree": 4, "disagree": 0}, "on_each_pair's_order": {"agree": 0, "disagree": 0, "too_close_to_tell": 6}, "mean_difference": -11.9, "mean_absolute_difference_as_percent_of_the_mean_size": 15.8, "mean_absolute_difference_in_changes_between_members_as_percent_of_their_mean_size": null}, "r²SCAN against r²SCAN+rVV10": {"on_each_member's_sign": {"agree": 3, "disagree": 0}, "on_each_pair's_order": {"agree": 0, "disagree": 0, "too_close_to_tell": 3}, "mean_difference": 0.267, "mean_absolute_difference_as_percent_of_the_mean_size": 0.4, "mean_absolute_difference_in_changes_between_members_as_percent_of_their_mean_size": null}}}, {"quantity": "the barrier to uniform reversal across the cation planes, in meV per formula unit", "methods_and_checks": ["DFT, from structures that the learned potential PET-MAD proposed. Each semilocal functional has its own relaxations, and any other method is a single point on those of r²SCAN+rVV10. A film is a bulk cell, strained from its own composition's stress-free polar phase. A barrier is its top over the starting state, so it leaves out the larger climb from any lower structure on the way. Barriers have no measured values. The nearest checks against measurements follow, for r²SCAN+rVV10. The steepest slope of a uniform reversal's energy against its polarisation, on the route where it's least, against the coercive fields along c of (111) HfO2 films with Ce, Y or Zr: 7.7 times as large on 5 values (mark 50%). This missed our marks. Films switch by nuclei and moving walls."], "members": [{"member": "-3%", "r²SCAN+rVV10": 118.9, "r²SCAN": 128.6, "PBEsol": 119.0, "LDA": 119.0, "HSE06": 135.3}, {"member": "-2%", "r²SCAN+rVV10": 140.1, "r²SCAN": 151.8, "PBEsol": 140.0, "LDA": 138.7, "HSE06": 160.4}, {"member": "-1%", "r²SCAN+rVV10": 157.5, "r²SCAN": 171.4, "PBEsol": 157.1, "LDA": 153.4, "HSE06": 182.0}, {"member": "0%", "r²SCAN+rVV10": 166.6, "r²SCAN": 180.5, "PBEsol": 168.3, "LDA": 163.4, "HSE06": 196.6}, {"member": "1%", "r²SCAN+rVV10": 167.7, "r²SCAN": 184.3, "PBEsol": 169.5, "LDA": 162.3, "HSE06": 201.7}, {"member": "2%", "r²SCAN+rVV10": 168.6, "r²SCAN": 188.8, "PBEsol": 169.6, "LDA": 157.7, "HSE06": 206.5}, {"member": "3%", "r²SCAN+rVV10": 172.5, "r²SCAN": 198.2, "PBEsol": 172.4, "LDA": 154.4, "HSE06": 214.9}], "agreement": {"margin": 2.0, "all methods": {"on_each_member's_sign": {"agree": 7, "disagree": 0}, "on_each_pair's_order": {"agree": 14, "disagree": 5, "too_close_to_tell": 2}}, "r²SCAN against r²SCAN+rVV10": {"on_each_member's_sign": {"agree": 7, "disagree": 0}, "on_each_pair's_order": {"agree": 18, "disagree": 0, "too_close_to_tell": 3}, "mean_difference": 16.0, "mean_absolute_difference_as_percent_of_the_mean_size": 10.2, "mean_absolute_difference_in_changes_between_members_as_percent_of_their_mean_size": 29.7}, "PBEsol against r²SCAN+rVV10": {"on_each_member's_sign": {"agree": 7, "disagree": 0}, "on_each_pair's_order": {"agree": 18, "disagree": 0, "too_close_to_tell": 3}, "mean_difference": 0.571, "mean_absolute_difference_as_percent_of_the_mean_size": 0.5, "mean_absolute_difference_in_changes_between_members_as_percent_of_their_mean_size": 5.0}, "LDA against r²SCAN+rVV10": {"on_each_member's_sign": {"agree": 7, "disagree": 0}, "on_each_pair's_order": {"agree": 14, "disagree": 3, "too_close_to_tell": 4}, "mean_difference": -6.14, "mean_absolute_difference_as_percent_of_the_mean_size": 4.0, "mean_absolute_difference_in_changes_between_members_as_percent_of_their_mean_size": 33.2}, "HSE06 against r²SCAN+rVV10": {"on_each_member's_sign": {"agree": 7, "disagree": 0}, "on_each_pair's_order": {"agree": 18, "disagree": 0, "too_close_to_tell": 3}, "mean_difference": 29.4, "mean_absolute_difference_as_percent_of_the_mean_size": 18.8, "mean_absolute_difference_in_changes_between_members_as_percent_of_their_mean_size": 53.8}}}, {"quantity": "the barrier on the lowest free path found, in meV per formula unit", "methods_and_checks": ["DFT, from structures that the learned potential PET-MAD proposed. Each semilocal functional has its own relaxations, and any other method is a single point on those of r²SCAN+rVV10. A film is a bulk cell, strained from its own composition's stress-free polar phase. A barrier is its top over the starting state, so it leaves out the larger climb from any lower structure on the way. On a free path the rows of atoms needn't reverse in step, so its barrier depends on the cell's size. The main method is r²SCAN+rVV10. The other methods have only the saddle that is highest in the main one. Barriers have no measured values. The nearest checks against measurements follow, for r²SCAN+rVV10. The steepest slope of a uniform reversal's energy against its polarisation, on the route where it's least, against the coercive fields along c of (111) HfO2 films with Ce, Y or Zr: 7.7 times as large on 5 values (mark 50%). This missed our marks. Films switch by nuclei and moving walls."], "members": [{"member": "-3%", "note": "Its own record lists a doubt. In PET-MAD the free path passes through a structure 34 meV per formula unit below both polar states. The barrier that is given counts from the start, and the climb out of that structure is larger.", "r²SCAN+rVV10": 33.7, "r²SCAN": 37.3, "PBEsol": 34.3, "LDA": 34.6, "HSE06": 39.6}, {"member": "-2%", "note": "Its own record lists a doubt. In PET-MAD the free path passes through a structure 38 meV per formula unit below both polar states. The barrier that is given counts from the start, and the climb out of that structure is larger.", "r²SCAN+rVV10": 36.5, "r²SCAN": 36.3, "PBEsol": 34.0, "LDA": 37.6, "HSE06": 38.4}, {"member": "-1%", "r²SCAN+rVV10": 39.1, "r²SCAN": 39.3, "PBEsol": 36.4, "LDA": 39.5, "HSE06": 41.6}, {"member": "0%", "r²SCAN+rVV10": 39.2, "r²SCAN": 39.2, "PBEsol": 35.4, "LDA": 37.6, "HSE06": 41.7}, {"member": "1%", "note": "Its rows are in step at its top.", "r²SCAN+rVV10": 32.4, "r²SCAN": 23.0, "PBEsol": 28.6, "LDA": 38.4, "HSE06": 22.7}, {"member": "2%", "note": "Its rows are in step at its top. Its own record lists a doubt. In PET-MAD the free path passes through a structure 75 meV per formula unit below both polar states. The barrier that is given counts from the start, and the climb out of that structure is larger. On the free path HSE06 has only a point at the r²SCAN+rVV10 top, and is much lower there. Its own top may lie elsewhere on that path and be higher.", "r²SCAN+rVV10": 17.7, "r²SCAN": 10.6, "PBEsol": 15.1, "LDA": 22.7, "HSE06": 10.1}, {"member": "3%", "note": "Its rows are in step at its top. Its own record lists a doubt. In PET-MAD the free path passes through a structure 104 meV per formula unit below both polar states. The barrier that is given counts from the start, and the climb out of that structure is larger. The structure found as the free path's top lies no higher than an end of its path in HSE06 (-0.1 meV per formula unit), so it's no top there, and isn't given as a barrier.", "r²SCAN+rVV10": 6.5, "r²SCAN": 0.7, "PBEsol": 5.1, "LDA": 12.0}], "agreement": {"margin": 2.0, "all methods": {"on_each_member's_sign": {"agree": 6, "disagree": 0, "too_close_to_tell": 1}, "on_each_pair's_order": {"agree": 11, "disagree": 1, "too_close_to_tell": 9}}, "r²SCAN against r²SCAN+rVV10": {"on_each_member's_sign": {"agree": 6, "disagree": 0, "too_close_to_tell": 1}, "on_each_pair's_order": {"agree": 16, "disagree": 0, "too_close_to_tell": 5}, "mean_difference": -2.67, "mean_absolute_difference_as_percent_of_the_mean_size": 12.8, "mean_absolute_difference_in_changes_between_members_as_percent_of_their_mean_size": 41.0}, "PBEsol against r²SCAN+rVV10": {"on_each_member's_sign": {"agree": 7, "disagree": 0}, "on_each_pair's_order": {"agree": 16, "disagree": 0, "too_close_to_tell": 5}, "mean_difference": -2.31, "mean_absolute_difference_as_percent_of_the_mean_size": 8.5, "mean_absolute_difference_in_changes_between_members_as_percent_of_their_mean_size": 12.6}, "LDA against r²SCAN+rVV10": {"on_each_member's_sign": {"agree": 7, "disagree": 0}, "on_each_pair's_order": {"agree": 14, "disagree": 0, "too_close_to_tell": 7}, "mean_difference": 2.47, "mean_absolute_difference_as_percent_of_the_mean_size": 10.0, "mean_absolute_difference_in_changes_between_members_as_percent_of_their_mean_size": 25.6}, "HSE06 against r²SCAN+rVV10": {"on_each_member's_sign": {"agree": 6, "disagree": 0}, "on_each_pair's_order": {"agree": 11, "disagree": 0, "too_close_to_tell": 4}, "mean_difference": -0.75, "mean_absolute_difference_as_percent_of_the_mean_size": 15.2, "mean_absolute_difference_in_changes_between_members_as_percent_of_their_mean_size": 83.5}}}, {"quantity": "the polarisation that reverses by the tetragonal structure, in μC/cm²", "methods_and_checks": ["DFT, from structures that the learned potential PET-MAD proposed. Each semilocal functional has its own relaxations, and any other method is a single point on those of r²SCAN+rVV10. A film is a bulk cell, strained from its own composition's stress-free polar phase. The nearest checks against measurements follow, for r²SCAN+rVV10. The polarisation by the tetragonal route, against spontaneous ones inferred from Y-doped HfO2 films: 12% off on 3 values (mark 20%). This met our marks. That polarisation, against √3 times the remanent one of (111) HfO2 films with Ce, Y or Zr: 2.1 times as large on 5 values (mark 20%); the changes are 46% off; 2 of 2 go the right way. This missed our marks. A remanent value counts only the part of a film that is polar and switches."], "members": [{"member": "-3%", "r²SCAN+rVV10": 60.4, "r²SCAN": 59.0, "PBEsol": 60.2, "LDA": 61.4}, {"member": "-2%", "r²SCAN+rVV10": 57.4, "r²SCAN": 55.8, "PBEsol": 57.4, "LDA": 58.8}, {"member": "-1%", "r²SCAN+rVV10": 54.6, "r²SCAN": 52.8, "PBEsol": 54.6, "LDA": 56.4}, {"member": "0%", "r²SCAN+rVV10": 51.6, "r²SCAN": 49.5, "PBEsol": 51.7, "LDA": 53.9}, {"member": "1%", "r²SCAN+rVV10": 48.4, "r²SCAN": 45.9, "PBEsol": 48.5, "LDA": 51.2}, {"member": "2%", "r²SCAN+rVV10": 44.5, "r²SCAN": 41.4, "PBEsol": 44.8, "LDA": 48.1}, {"member": "3%", "r²SCAN+rVV10": 39.4, "r²SCAN": 34.9, "PBEsol": 39.8, "LDA": 44.5}], "agreement": {"margin": 0.3, "all methods": {"on_each_member's_sign": {"agree": 7, "disagree": 0}, "on_each_pair's_order": {"agree": 21, "disagree": 0}}, "r²SCAN against r²SCAN+rVV10": {"on_each_member's_sign": {"agree": 7, "disagree": 0}, "on_each_pair's_order": {"agree": 21, "disagree": 0}, "mean_difference": -2.43, "mean_absolute_difference_as_percent_of_the_mean_size": 4.8, "mean_absolute_difference_in_changes_between_members_as_percent_of_their_mean_size": 13.7}, "PBEsol against r²SCAN+rVV10": {"on_each_member's_sign": {"agree": 7, "disagree": 0}, "on_each_pair's_order": {"agree": 21, "disagree": 0}, "mean_difference": 0.1, "mean_absolute_difference_as_percent_of_the_mean_size": 0.3, "mean_absolute_difference_in_changes_between_members_as_percent_of_their_mean_size": 2.6}, "LDA against r²SCAN+rVV10": {"on_each_member's_sign": {"agree": 7, "disagree": 0}, "on_each_pair's_order": {"agree": 21, "disagree": 0}, "mean_difference": 2.57, "mean_absolute_difference_as_percent_of_the_mean_size": 5.1, "mean_absolute_difference_in_changes_between_members_as_percent_of_their_mean_size": 18.6}}}, {"quantity": "the polarisation that reverses across the cation planes, in μC/cm²", "methods_and_checks": ["DFT, from structures that the learned potential PET-MAD proposed. Each semilocal functional has its own relaxations, and any other method is a single point on those of r²SCAN+rVV10. A film is a bulk cell, strained from its own composition's stress-free polar phase. The nearest checks against measurements follow, for r²SCAN+rVV10. The polarisation by the tetragonal route, against spontaneous ones inferred from Y-doped HfO2 films: 12% off on 3 values (mark 20%). This met our marks. That polarisation, against √3 times the remanent one of (111) HfO2 films with Ce, Y or Zr: 2.1 times as large on 5 values (mark 20%); the changes are 46% off; 2 of 2 go the right way. This missed our marks. A remanent value counts only the part of a film that is polar and switches."], "members": [{"member": "-3%", "r²SCAN+rVV10": 68.2, "r²SCAN": 68.9, "PBEsol": 68.4, "LDA": 69.4}, {"member": "-2%", "r²SCAN+rVV10": 68.5, "r²SCAN": 69.4, "PBEsol": 68.7, "LDA": 69.4}, {"member": "-1%", "r²SCAN+rVV10": 68.9, "r²SCAN": 70.0, "PBEsol": 69.0, "LDA": 69.2}, {"member": "0%", "r²SCAN+rVV10": 69.4, "r²SCAN": 70.8, "PBEsol": 69.4, "LDA": 69.2}, {"member": "1%", "r²SCAN+rVV10": 70.3, "r²SCAN": 72.1, "PBEsol": 70.2, "LDA": 69.5}, {"member": "2%", "r²SCAN+rVV10": 71.8, "r²SCAN": 74.3, "PBEsol": 71.7, "LDA": 70.3}, {"member": "3%", "r²SCAN+rVV10": 74.7, "r²SCAN": 78.6, "PBEsol": 74.4, "LDA": 71.6}], "agreement": {"margin": 0.3, "all methods": {"on_each_member's_sign": {"agree": 7, "disagree": 0}, "on_each_pair's_order": {"agree": 11, "disagree": 0, "too_close_to_tell": 10}}, "r²SCAN against r²SCAN+rVV10": {"on_each_member's_sign": {"agree": 7, "disagree": 0}, "on_each_pair's_order": {"agree": 20, "disagree": 0, "too_close_to_tell": 1}, "mean_difference": 1.76, "mean_absolute_difference_as_percent_of_the_mean_size": 2.5, "mean_absolute_difference_in_changes_between_members_as_percent_of_their_mean_size": 49.1}, "PBEsol against r²SCAN+rVV10": {"on_each_member's_sign": {"agree": 7, "disagree": 0}, "on_each_pair's_order": {"agree": 19, "disagree": 0, "too_close_to_tell": 2}, "mean_difference": 0.0, "mean_absolute_difference_as_percent_of_the_mean_size": 0.2, "mean_absolute_difference_in_changes_between_members_as_percent_of_their_mean_size": 8.4}, "LDA against r²SCAN+rVV10": {"on_each_member's_sign": {"agree": 7, "disagree": 0}, "on_each_pair's_order": {"agree": 11, "disagree": 0, "too_close_to_tell": 10}, "mean_difference": -0.457, "mean_absolute_difference_as_percent_of_the_mean_size": 1.6, "mean_absolute_difference_in_changes_between_members_as_percent_of_their_mean_size": 68.4}}}]}